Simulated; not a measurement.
{"formula": "Nd3Ni13B2", "space_group": "P6/mmm", "property": "sound speeds, the Debye temperature, and rough estimates of the thermal conductivity", "method": {"name": "Christoffel's equation for sound, starting from the crystal as relaxed in revPBE", "program": "dft", "run_in": "revPBE", "by_quantity": ["Debye temperature, longitudinal speed of sound, transverse speed of sound: revPBE, from the elastic constants"], "in_general": "The elastic constants, from strained cells in the ground state's own method, give the speeds and the Debye temperature. Cahill's model gives the conductivity of a glass, and Slack's formula a rough one for the crystal, with no scattering calculated and the anharmonicity guessed from Poisson's ratio. In our test on 51 measured crystals, with r²SCAN's elastic constants, Slack's was typically off by a factor of 2.6, either way. The ground state's own program gives the stresses. Our own scripts fit the elastic constants to them, and apply the published formulas.", "caveats": ["Our PAW files hold the 4f electrons of Nd in the core, as those of a trivalent ion, so its 4f moments and levels are left out unless a method treats that shell by name."]}, "values": {"longitudinal_sound_speed_of_a_polycrystal_in_km/s": 5.23, "shear_sound_speed_of_a_polycrystal_in_km/s": 2.83, "Debye_mean_of_the_sound_speeds_in_km/s": 3.15, "highest_sound_speed_in_any_direction_in_km/s": 5.56, "lowest_sound_speed_in_any_direction_in_km/s": 2.75, "acoustic_impedance_of_a_polycrystal_in_MRayl": 43.0, "Debye_temperature_from_the_elastic_constants_in_K": 393, "least_lattice_thermal_conductivity_at_300_K_by_Cahill's_model_in_W/(m_K)": 0.94, "lattice_thermal_conductivity_at_300_K_by_Slack's_formula_in_W/(m_K)": null}, "structure": {"cell": {"a": 5.073, "c": 11.02}, "sites": [["Nd", "1a", 0, 0, 0], ["Nd", "2e", 0, 0, 0.3282], ["Ni", "3g", 0.5, 0, 0.5], ["Ni", "4h", "1/3", "2/3", 0.3189], ["Ni", "6i", 0.5, 0, 0.1318], ["B", "2c", "1/3", "2/3", 0]], "relaxed_in": "revPBE", "starting_structure": "a measured one from the Crystallography Open Database"}, "notes_on_the_results": {"notes": ["Sound, from the elastic constants by the DFT code's revPBE: in a polycrystal 5.23 km/s lengthwise and 2.83 in shear, from a bulk modulus of 137 GPa, a shear modulus of 65.8 GPa and a density of 8.23 g/cm³. Its acoustic impedance is 43.0 MRayl.", "The three waves' speeds in km/s are 5.19, 2.78 and 2.75 along a; 5.56, 2.75 and 2.75 along c. Over all directions they range from 2.75 to 5.56.", "Debye temperature: 393 K, from a mean speed of 3.15 km/s, which is over the single crystal's directions and weights the slowest waves most.", "Cahill's model gives 0.94 W/(m K) at 300 K for the conductivity that its lattice would have as a glass, which is roughly the least that it could have.", "In revPBE it is a metal, whose electrons carry and scatter heat, so Slack's estimate is left out."]}, "run_times": {"this_calculation": ["revPBE relaxation in a fixed cell for the elastic constants, 3 runs (36 atoms, 507 k-points, spin-polarised): from 5.3 min (4 steps) to 6.5 min (5 steps) on 16 vCPUs (Intel Xeon), summing to 18 min.", "revPBE relaxation in a fixed cell for the elastic constants, 2 runs (36 atoms, 507 k-points, spin-polarised, 5 steps): 11 to 14 min each on 32 vCPUs (AMD EPYC).", "Together these used 18 vCPU-hours."]}}